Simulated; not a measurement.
{"formula": "La4Ni2Ru", "space_group": "I-42d", "property": "Bader charges", "method": {"name": "r²SCAN, with Bader's analysis of the density", "program": "our DFT code", "known_error": "In our tests on over 100 crystals, our DFT code's and VASP's mean charges of an element differed by 0.01 e in the median, and by about 0.3 e at most, in perchlorates, where our DFT code's match a calculation with all the electrons."}, "notes": ["A Bader charge is not an oxidation state: in a salt it's usually smaller, and in an alloy it also counts how the atoms share the space.", "Our own script averages the atoms' charges, and gives any maximum of the density on a bond between two like atoms of a non-metal or metalloid to those atoms.", "Electrons between the atoms, as in an electride, count as an atom's unless the density has a maximum there."], "values": {"mean_charges_e": {"La": 1.09, "Ni": -1.33, "Ru": -1.72}, "mean_basin_volumes_Å3": {"La": 24.4, "Ni": 25.0, "Ru": 28.8}}, "structure": {"cell": {"a": 8.851, "c": 9.008}, "sites": [["La", "16e", 0.0486, 0.1997, 0.3187], ["Ni", "8d", 0.3889, 0.25, 0.125], ["Ru", "4a", 0, 0, 0]], "relaxed_in": "r²SCAN", "starting_structure": "a calculated one from the Alexandria database"}, "ground_state": {"method": "r²SCAN", "program": "our DFT code", "energy_above_hull_meV_per_atom": 43, "magnetic_order": "none"}, "run_times": {"this_property": ["Our DFT code, r²SCAN single point with Bader charges (14 atoms, 256 k-points): 81 s on 4 vCPUs (AMD EPYC)."]}}